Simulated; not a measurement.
{"series": "XPS lines: one dangling bond's passivants (at H123, a dangling bond on Si, backed by two O and one Si) in a stack of SiO₂ on strained Si₀.₇₅Ge₀.₂₅(110), by the passivant", "what_changes": "the passivant. The atom with the hole differs too, as each member says", "about": "These values are gathered from the members' own records, and the series may have further members that aren't given here. A pair of members is compared in the methods that have both. The methods disagree on it if two put it in opposite orders, each by more than any stated margin, and it's otherwise too close to tell if one is within that margin. Signs are counted likewise. A percentage is null where the mean size is within the margin. Agreement between methods doesn't show that they're right.", "quantities": [{"quantity": "the change that the defect makes in an atom's O 1s binding energy, in eV, with the defect in charge 0", "methods_and_checks": ["XPS binding energies by ΔSCF in VASP 6.6.1, with plane waves to 420 eV and PAW potentials, in the screened hybrid HSE06, the meta-GGA r²SCAN and the GGA PBEsol, each self-consistent. A binding energy is the total energy with one core electron taken from one atom, less the ground state's, with the atoms held. The valence electrons relax about the hole. The hole is spherical and has no spin, and the other core electrons are frozen, so there are no multiplets, spin–orbit splittings, satellites or widths. The structures were relaxed beforehand in our DFT code's HSE06. The runs have the one k-point (¼, ¼, ¼). The electron leaves the cell, and the hole's periodic images are removed by this study's own solution of Komsa and Pasquarello's model, with the layers' calculated optical permittivities. That leaves a lone hole at its nearest interface, with the thick layer on each side going on for ever, and with any layer of under 8.5 Å between them as it is. No layer has free carriers. The defect has the lowest form that a search found near its site, from starts that were built by rule or proposed by learned potentials. It's named as it was built, and its bonds show what it became. Only a few of the added and near atoms have a hole. Most near ones were picked for a bond to an added atom or for the largest change of their potential in our DFT code, so they aren't typical. Each charge has the spin that a search for lower electronic states found in our DFT code, and keeps it with the hole. Of the charges that stayed at the defect, those given are up to three that HSE06 has lowest as the Fermi level crosses the gap of Si₀.₇₅Ge₀.₂₅, with the one at its top, and the neutral one of a bare O vacancy. None under −4 was tried, and those over +4 only for some impurities and added protons. The defect's own images are removed by that model too, with static permittivities, and its cell is lined up with the clean stack at the far atoms. Each binding energy is calculated as a difference from the same line in a gas, and put on an absolute scale by the measured O 1s at 539.9 eV in H₂O (as given in Huang, J. Chem. Theory Comput., 20, 7990, 2024). A shift uses no measured value. The valence edge of Si₀.₇₅Ge₀.₂₅ is its bulk's, at the layer's middle in the clean stack, in each functional's own bands, and a crystal's includes spin–orbit coupling. Its distance from this cell's last filled level is our DFT code's, with r²SCAN's for PBEsol. A measurement from the Fermi level is higher by that level's height over the edge. Against measurements, this study's HSE06 values (r²SCAN's at metals) were off on average by 0.32 eV (28.4%) in 55 shifts of atoms at interfaces or defects (with the right sign in 50 of the 51 of 0.3 eV or more), 0.33 eV (12.1%) in 16 shifts between layers (with the right sign in 16 of the 16 of 0.3 eV or more) and 0.42 eV (42% of a typical shift of 1 eV) in 38 lines counted from another element's or from a metal's Fermi level. Our marks are 25% with nine right signs in ten for each of the first two groups, and 0.5 eV for the third. By those, the first misses. Without GeO₂'s values, whose miss led us to change Ge's PAW file, the first group was 0.29 eV (26.6%) off, and the first misses. 49 more measured values have no calculated one. A measured peak's assignment to a bonding is itself often inferred, and some were measured on another shell, as Ga's and Ge's 3d. Of the shifts in the first two groups, O's 12 were 0.50 eV (32.1%) off. As a test of the frozen core, HSE06's shifts between gas molecules were set against all-electron ΔSCF in PySCF: O 1s was, on average over 15 shifts, 0.02 eV (1%) off. Each value is one atom's, in one small model, and atoms of one bonding differ by a few tenths of an eV in a glass. The core is frozen but for the hole."], "members": [{"member": "a dangling bond on Si, backed by two O and one Si, with B in place of the Si (built at H123 and Si122), 1.1 Å into the amorphous SiO₂ from interface 1: O228, bonded to the added B, with bonds to one B and one Si", "HSE06": 0.36, "r²SCAN": 0.33, "PBEsol": 0.36}, {"member": "a dangling bond on Si, backed by two O and one Si, with Cl (built at H123), 1.8 Å into the amorphous SiO₂ from interface 1: O189, 2.2 Å from the defect's centre, with bonds to two Si", "HSE06": 0.2, "r²SCAN": 0.19, "PBEsol": 0.17}, {"member": "a dangling bond on Si, backed by two O and one Si, with F (built at H123), 1.7 Å into the amorphous SiO₂ from interface 1: O189, 2.0 Å from the defect's centre, with bonds to two Si", "HSE06": 0.21, "r²SCAN": 0.2, "PBEsol": 0.18}, {"member": "a dangling bond on Si, backed by two O and one Si, with P in place of the Si (built at H123 and Si122), 1.5 Å into the amorphous SiO₂ from interface 1: O228, bonded to the added P, with bonds to one P and one Si", "HSE06": 0.12, "r²SCAN": 0.14, "PBEsol": 0.15}], "agreement": {"margin": 0.1, "all methods": {"on_each_member's_sign": {"agree": 4, "disagree": 0}, "on_each_pair's_order": {"agree": 3, "disagree": 0, "too_close_to_tell": 3}}, "r²SCAN against HSE06": {"on_each_member's_sign": {"agree": 4, "disagree": 0}, "on_each_pair's_order": {"agree": 3, "disagree": 0, "too_close_to_tell": 3}, "mean_difference": -0.0075, "mean_absolute_difference_as_percent_of_the_mean_size": 7.9, "mean_absolute_difference_in_changes_between_members_as_percent_of_their_mean_size": 20.5}, "PBEsol against HSE06": {"on_each_member's_sign": {"agree": 4, "disagree": 0}, "on_each_pair's_order": {"agree": 3, "disagree": 0, "too_close_to_tell": 3}, "mean_difference": -0.0075, "mean_absolute_difference_as_percent_of_the_mean_size": 10.1, "mean_absolute_difference_in_changes_between_members_as_percent_of_their_mean_size": 28.8}}}, {"quantity": "the change that the defect makes in an atom's Si 2p binding energy, in eV, with the defect in charge 0", "methods_and_checks": ["XPS binding energies by ΔSCF in VASP 6.6.1, with plane waves to 420 eV and PAW potentials, in the screened hybrid HSE06, the meta-GGA r²SCAN and the GGA PBEsol, each self-consistent. A binding energy is the total energy with one core electron taken from one atom, less the ground state's, with the atoms held. The valence electrons relax about the hole. The hole is spherical and has no spin, and the other core electrons are frozen, so there are no multiplets, spin–orbit splittings, satellites or widths. The structures were relaxed beforehand in our DFT code's HSE06. The runs have the one k-point (¼, ¼, ¼). The electron leaves the cell, and the hole's periodic images are removed by this study's own solution of Komsa and Pasquarello's model, with the layers' calculated optical permittivities. That leaves a lone hole at its nearest interface, with the thick layer on each side going on for ever, and with any layer of under 8.5 Å between them as it is. No layer has free carriers. The defect has the lowest form that a search found near its site, from starts that were built by rule or proposed by learned potentials. It's named as it was built, and its bonds show what it became. Only a few of the added and near atoms have a hole. Most near ones were picked for a bond to an added atom or for the largest change of their potential in our DFT code, so they aren't typical. Each charge has the spin that a search for lower electronic states found in our DFT code, and keeps it with the hole. Of the charges that stayed at the defect, those given are up to three that HSE06 has lowest as the Fermi level crosses the gap of Si₀.₇₅Ge₀.₂₅, with the one at its top, and the neutral one of a bare O vacancy. None under −4 was tried, and those over +4 only for some impurities and added protons. The defect's own images are removed by that model too, with static permittivities, and its cell is lined up with the clean stack at the far atoms. Each binding energy is calculated as a difference from the same line in a gas, and put on an absolute scale by the measured Si 2p at 107.3 eV in SiH₄ (as given in Ozaki, arXiv:1607.05544, 2016). A shift uses no measured value. The valence edge of Si₀.₇₅Ge₀.₂₅ is its bulk's, at the layer's middle in the clean stack, in each functional's own bands, and a crystal's includes spin–orbit coupling. Its distance from this cell's last filled level is our DFT code's, with r²SCAN's for PBEsol. A measurement from the Fermi level is higher by that level's height over the edge. Against measurements, this study's HSE06 values (r²SCAN's at metals) were off on average by 0.32 eV (28.4%) in 55 shifts of atoms at interfaces or defects (with the right sign in 50 of the 51 of 0.3 eV or more), 0.33 eV (12.1%) in 16 shifts between layers (with the right sign in 16 of the 16 of 0.3 eV or more) and 0.42 eV (42% of a typical shift of 1 eV) in 38 lines counted from another element's or from a metal's Fermi level. Our marks are 25% with nine right signs in ten for each of the first two groups, and 0.5 eV for the third. By those, the first misses. Without GeO₂'s values, whose miss led us to change Ge's PAW file, the first group was 0.29 eV (26.6%) off, and the first misses. 49 more measured values have no calculated one. A measured peak's assignment to a bonding is itself often inferred, and some were measured on another shell, as Ga's and Ge's 3d. Of the shifts in the first two groups, Si's 36 were 0.20 eV (10.8%) off. As a test of the frozen core, HSE06's shifts between gas molecules were set against all-electron ΔSCF in PySCF: Si 2p was, on average over 5 shifts, 0.26 eV (12%) too large. Each value is one atom's, in one small model, and atoms of one bonding differ by a few tenths of an eV in a glass. The core is frozen but for the hole."], "members": [{"member": "a dangling bond on Si, backed by two O and one Si, with B in place of the Si (built at H123 and Si122), 1.1 Å into the amorphous SiO₂ from interface 1: Si113, bonded to the added B, with bonds to two Si, one B and one Ge", "HSE06": 0.07, "r²SCAN": 0.07, "PBEsol": 0.06}, {"member": "a dangling bond on Si, backed by two O and one Si, with Cl (built at H123), 1.8 Å into the amorphous SiO₂ from interface 1: Si122, bonded to the added Cl, with bonds to two O, one Cl and one Si", "HSE06": 0.64, "r²SCAN": 0.62, "PBEsol": 0.57}, {"member": "a dangling bond on Si, backed by two O and one Si, with F (built at H123), 1.7 Å into the amorphous SiO₂ from interface 1: Si122, bonded to the added F, with bonds to two O, one F and one Si", "HSE06": 0.85, "r²SCAN": 0.84, "PBEsol": 0.77}, {"member": "a dangling bond on Si, backed by two O and one Si, with P in place of the Si (built at H123 and Si122), 1.5 Å into the amorphous SiO₂ from interface 1: Si113, bonded to the added P, with bonds to two Si, one Ge and one P", "HSE06": 0.09, "r²SCAN": 0.08, "PBEsol": 0.07}], "agreement": {"margin": 0.1, "all methods": {"on_each_member's_sign": {"agree": 2, "disagree": 0, "too_close_to_tell": 2}, "on_each_pair's_order": {"agree": 5, "disagree": 0, "too_close_to_tell": 1}}, "r²SCAN against HSE06": {"on_each_member's_sign": {"agree": 2, "disagree": 0, "too_close_to_tell": 2}, "on_each_pair's_order": {"agree": 5, "disagree": 0, "too_close_to_tell": 1}, "mean_difference": -0.01, "mean_absolute_difference_as_percent_of_the_mean_size": 2.4, "mean_absolute_difference_in_changes_between_members_as_percent_of_their_mean_size": 2.1}, "PBEsol against HSE06": {"on_each_member's_sign": {"agree": 2, "disagree": 0, "too_close_to_tell": 2}, "on_each_pair's_order": {"agree": 5, "disagree": 0, "too_close_to_tell": 1}, "mean_difference": -0.045, "mean_absolute_difference_as_percent_of_the_mean_size": 10.9, "mean_absolute_difference_in_changes_between_members_as_percent_of_their_mean_size": 9.0}}}]}